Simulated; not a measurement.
{"formula": "Cr5Mn4", "space_group": "I4/mmm", "property": "altermagnetism and spin splitting", "method": {"name": "r²SCAN", "program": "dft", "known_error": "Its classing of a given order agreed with a second analysis for all 137 antiferromagnets in our tests, so it is as sure as the calculated order and structure."}, "notes": ["The remaining notes are on the crystal's structure and ground state.", "r²SCAN puts the magnetic metals Cr, Fe and Co too low in energy beside many of their compounds, so one that has been made can seem unstable, most of all where that element is among its competing phases.", "r²SCAN can give a metal moments that are too large, or that the real one lacks, and can choose the wrong order.", "r²SCAN's large moments on Cr or Mn made several metals' volumes over 5% too large in our tests."], "structure": {"cell": {"a": 9.209, "c": 2.983}, "sites": [["Cr", "2a", 0, 0, 0], ["Cr", "8h", 0.3339, 0.3339, 0], ["Mn", "8i", 0.3292, 0, 0]], "relaxed_in": "r²SCAN", "starting_structure": "a calculated one from the Alexandria database"}, "values": {"is_altermagnet": false, "largest_spin_moment_within_a_sphere_μB": 3.66}, "ground_state": {"method": "r²SCAN", "program": "dft", "energy_above_hull_meV_per_atom": 41, "magnetic_order": "antiferromagnetic"}, "notes_on_the_results": {"notes": ["In the calculated order, spins are opposed in all of the Cr2–Mn pairs at 2.61 Å and in all of the Cr1–Cr2 pairs at 2.63 Å. An element's sites are numbered as they come in the structure. The real crystal's pattern can be another.", "It isn't an altermagnet, since a translation takes one spin's atoms to the other's, which makes the two spins' bands the same at every k-point. None of the orders that were searched is one."]}}